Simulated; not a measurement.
{"formula": "Rb5LiO2Te", "space_group": "P4/mmm", "property": "point defect", "of": {"defect": "N on Te's site"}, "method": {"name": "HSE06 supercell at one k-point, with the atoms held where r²SCAN+rVV10 left them after a search in PBEsol, and corrected for its size", "program": "VASP 6.6.1, with our DFT code for the band gap and the permittivities, and pydefect 0.10.1 for the correction"}, "notes": ["Charges from +1 to −1 were calculated, in a supercell of 54 atoms whose images lie 12.3 Å apart. There, at one mean-value k-point, away from Γ, VASP relaxed seven defect structures with PBEsol, and then, with r²SCAN+rVV10, the best at each charge that the defect held. A relaxation stops, often at its first step in the second functional, once it is predicted to gain under 4 meV more in the first or 8 meV in the second, and that gain is counted. One that runs out of steps may have up to 50 meV left. The size correction (after Kumagai and Oba) uses a static permittivity of 7.4 to 7.7 by axis.", "VASP then ran HSE06 on three of the defect's structures and on the perfect cell, with the atoms held. Those are the states that were stable in r²SCAN or might become so, and the hybrid hasn't tested any other charge. The valence-band top is the perfect cell's highest level, moved by r²SCAN's step from its k-point to the true top, and the gap of 2.0 eV is HSE06's by our DFT code. These values leave out spin–orbit coupling, which hardly changes the ground state's gap.", "Each charge's spin was chosen at a k-point that splits degenerate levels, and in PBEsol unless another came close there, so a higher one may be the true one. Only the nearest neighbours are listed, so longer bonds may be left out.", "The remaining notes are on the crystal's structure and ground state.", "Without spin–orbit coupling, a narrow gap in r²SCAN+rVV10 of a compound of Sb, Te, Hg or Tl can be too wide as well as too narrow."], "values": {"host_band_gap_eV": 1.95, "stable_charges": [1, 0], "transition_levels": [{"charges": "+1/0", "above_valence_band_eV": 1.21, "below_conduction_band_eV": 0.75}]}, "structure": {"cell": {"a": 5.541, "c": 9.422}, "sites": [["Rb", "1a", 0, 0, 0], ["Rb", "4i", 0, 0.5, 0.2624], ["Li", "1b", 0, 0, 0.5], ["O", "2g", 0, 0, 0.3127], ["Te", "1c", 0.5, 0.5, 0]], "relaxed_in": "r²SCAN+rVV10", "starting_structure": "a calculated one from the Alexandria database"}, "ground_state": {"method": "r²SCAN+rVV10", "program": "our DFT code", "energy_above_hull_meV_per_atom": 41, "magnetic_order": "none"}, "notes_on_the_results": {"notes": ["As the Fermi level rises through the gap, the defect's charge goes from +1 to 0. (+1/0) lies 1.21 eV above the valence-band top and 0.75 eV below the conduction-band bottom. No negative state was found to be stable in the gap.", "Counting from the valence-band top, the study from r²SCAN+rVV10's energies, in the same gap, has (+1/0) at 0.87 eV.", "At a charge of 0, with one unpaired electron and 88% of the atoms' spin on one N, it has 12 Rb at 3.19 to 4.11 Å, where Te had 12 Rb at 3.71 to 3.92 Å. At a charge of +1, with two unpaired electrons and 96% of the atoms' spin on one N, it has 11 Rb at 3.44 to 4.18 Å, where Te had 12 Rb at 3.71 to 3.92 Å (of which 1 Rb is now 4.20 Å away)."], "on_the_method": {"known_error": "Only two deep acceptors' levels were checked, which were 0.06 and 0.13 eV deeper than measured."}}, "run_times": {"this_property": ["Our DFT code, r²SCAN single point, 2 runs (9 atoms): 4 s (36 k-points) and 12 s (128 k-points) on 4 vCPUs.", "Our DFT code, r²SCAN single point with band energies, 3 runs (9 atoms): from 4 s (36 k-points, bands at 13 k-points) to 14 s (64 k-points, bands at 4 k-points) on 4 vCPUs, summing to 32 s.", "Our DFT code, HSE06 single point with band energies (9 atoms, 75 k-points, bands at 1 k-point): 70 s on 16 vCPUs (Intel Xeon).", "Our DFT code, r²SCAN DFPT Γ-point phonons, permittivity and Born charges with their ground state (9 atoms, 72 k-points, further k-points of its own for the field's response): 58 s on 16 vCPUs (AMD EPYC).", "pydefect, finite-size charge corrections, 9 runs: 2 to 3 s each on 4 vCPUs (AMD EPYC), summing to 21 s.", "Its runs, timed or not, include those on the perfect crystal, and the semilocal search for the defect's structures."]}}